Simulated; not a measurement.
{"formula": "Cs3NdNb2O8", "space_group": "P-3m1", "property": "relaxed structure and formation energy", "method": {"name": "r²SCAN", "program": "our DFT code", "known_error": "On compounds of trivalent lanthanides with 4f in the core in our tests, it missed measured volumes by 1.5% and five formation enthalpies by 0.1 eV per atom on average. Its competing phases and elements may have used any of our builds. Put on one zero, their energies agreed within 0.13 meV per atom in nine of ten, but about one magnetic run in fifty ended in another state."}, "notes": ["A learned potential took the relaxation's first steps, and DFT finished it. No distortion of lower symmetry was looked for, except any that an order of spins or orbitals brings, so the crystal may be unstable against one.", "The hull is built from a list of measured and predicted phases of these elements, in the same method. Most of those were relaxed by a learned potential and then loosely by DFT, which in a few left the potential's cell as it was.", "A label such as Cs1 counts that element's sites, in the structure's order.", "The formation energy is relative to bcc Cs, double hcp Nd, bcc Nb and O₂ molecules.", "Our list of phases has no other structure of this formula, so none was compared.", "Nd is calculated as trivalent, with its 4f electrons held in the core, so their moment and levels are left out. Its PAW file is pslibrary's, regenerated with an added f projector that was set by agreement with VASP.", "Holding 4f in the core leaves false steps in formation energy from one lanthanide to the next. In our tests against measurement, and relative to La₂O₃, the sesquioxides in plain r²SCAN are bound too weakly by 0.4 eV for each Pr, 0.25 for Nd and 0.1 for Sm, and too strongly by up to 0.1 for Tb to Er and 0.2 for Tm. Gd's and Lu's, with 4f in the valence, are 0.15 and 0.2 too weak on that scale. The steps are smaller in alloys. The energy above the hull mostly cancels these steps. A frozen 4f shell overstates the lanthanides' contraction. In our r²SCAN tests against measured cells, insulators' volumes were typically 2% too large with Pr or Nd and 1 to 2% too small with Dy to Tm, against 0.5% too large with Y, La or Lu.", "The gap in r²SCAN is usually too narrow, but the 4f levels that are left out, above all Pr's and Tb's, can really lie inside a wide gap, and make the real one narrower still."], "values": {"formation_energy_eV_per_atom": -2.803, "energy_above_hull_meV_per_atom": 12, "band_gap_eV": 4.81, "gap_is_direct": false, "least_direct_gap_eV": 4.89, "density_g_per_cm3": 4.77, "volume_Å3_per_atom": 21.32, "magnetic_order_without_4f_moments": "none", "dimensions_of_bonding": 3, "is_polar": false, "nearest_neighbours_Å": {"Nb–O": 1.79, "Nd–O": 2.38, "Cs–O": 2.84}, "neighbours": {"Cs1": "12 O (6 at 3.40 and 6 at 3.72 Å)", "Cs2": "7 O (1 at 2.84 and 6 at 3.23 Å) [3 more O at 3.59 Å]", "Nd": "6 O at 2.38 Å [NdO₆ octahedron]", "Nb": "4 O (1 at 1.79 and 3 at 1.88 Å) [NbO₄ tetrahedron]", "O1": "1 Nb at 1.79 Å and 4 Cs (1 at 2.84 and 3 at 3.72 Å)", "O2": "1 Nb at 1.88 Å, 1 Nd at 2.38 Å and 3 Cs (2 at 3.23 and 1 at 3.40 Å)"}, "shortest_distances_of_other_pairs_Å": {"Cs–Nb": 3.71}, "lowest_mixture_of_other_formulas": [{"formula": "Cs3NbO4", "space_group": "Pnma", "share_of_atoms": 0.571, "formation_energy_eV_per_atom": -2.375, "structure_is_from": "Alexandria"}, {"formula": "NdNbO4", "space_group": "C2/c", "share_of_atoms": 0.429, "formation_energy_eV_per_atom": -3.402, "structure_is_from": "the Materials Project"}], "energy_above_that_mixture_meV_per_atom": 12}, "structure": {"cell": {"a": 6.416, "c": 8.372}, "sites": [["Cs", "1a", 0, 0, 0], ["Cs", "2d", "1/3", "2/3", 0.2926], ["Nd", "1b", 0, 0, 0.5], ["Nb", "2d", "1/3", "2/3", 0.7398], ["O", "2d", "1/3", "2/3", 0.9538], ["O", "6i", 0.1741, 0.8259, 0.6659]], "relaxed_in": "r²SCAN", "before_relaxation": {"source": "a calculated one from the Alexandria database", "space_group": "P-3m1", "cell": {"a": 6.487, "c": 8.521}, "sites": [["Cs", "1a", 0, 0, 0], ["Cs", "2d", "1/3", "2/3", 0.2861], ["Nd", "1b", 0, 0, 0.5], ["Nb", "2d", "1/3", "2/3", 0.7359], ["O", "2d", "1/3", "2/3", 0.95], ["O", "6i", 0.1731, 0.8269, 0.6636]]}}, "notes_on_the_results": {"notes": ["Through its 6 O, Nd shares corners with 6 Nb. Through its 4 O, Nb shares corners with 3 Nd. That count leaves out Cs.", "No moments survive from a start with parallel spins.", "The band gap is indirect, from M to Γ. The least direct gap lies at Γ."]}, "run_times": {"relaxation_and_ground_state": ["The learned potential PET-OMat, first guess at the structure, which DFT may not use (14 atoms): 7 s on 4 vCPUs (Intel Xeon).", "Our DFT code, r²SCAN single point, 2 runs (14 atoms): 11 s (36 k-points, spin-polarised) and 16 s (144 k-points) on 4 vCPUs (Intel Xeon).", "Our DFT code, r²SCAN relaxation (14 atoms, 36 k-points, 7 steps): 19 s on 4 vCPUs (Intel Xeon).", "Our DFT code, r²SCAN single point with band energies, 2 runs (14 atoms, 36 k-points): 9 s (bands at 9 k-points) and 15 s (bands at 46 k-points) on 4 vCPUs (Intel Xeon).", "Together these used 5.1 vCPU-minutes."]}}